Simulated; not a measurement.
{"formula": "Ti2Co", "space_group": "Fd-3m", "property": "shifts of the vibrations at Γ with pressure", "method": {"name": "harmonic modes at Γ, from force constants by displacements in r²SCAN, in cells with 2% less and more volume, with the shape and atoms relaxed, in the same magnetic order", "program": "The DFT code, with our own scripts for the modes and their slopes", "known_error": "In our only test on a metal, Sb, the slope was nearly twice the measured one, while in 14 insulators without moments, half of 62 measured slopes, all under 10 cm⁻¹ per GPa, were met within 0.4."}, "notes": ["A Grüneisen parameter is −d ln ν/d ln V, and a slope is that times the frequency over the bulk modulus, both at zero pressure and 0 K.", "A line whose frequency is imaginary or zero is given no shift.", "Under 50 cm⁻¹ neither a Grüneisen parameter nor a slope counts as a value, since a small error in the forces can change them much.", "In our tests, two codes' Grüneisen parameters differed by up to 0.15 for lines above 170 cm⁻¹, and mostly by up to 0.4 for those from 90 to 150, and none under 90 was compared. For a line near 90 cm⁻¹ that pressure softens fast, they were −5.9 and −4.4.", "A negative frequency is an imaginary one.", "The k-points can move a metal's low modes far: in our tests a denser mesh raised one by half in one metal, and made a large imaginary one real in another.", "The remaining notes are on the crystal's structure and ground state.", "r²SCAN puts the magnetic metals Cr, Fe and Co too low in energy beside many of their compounds, so one that has been made can seem unstable, most of all where that element is among its competing phases."], "caution": "Some of these results are doubtful; see the notes after them.", "values": {"highest_mode_slope_cm-1_per_GPa": null, "highest_mode_gruneisen_parameter": null, "least_gruneisen_parameter_of_modes_from_50_cm-1": null, "modes": [{"frequency_cm-1": -58, "symmetry": "A2u", "allowed_in": "neither Raman nor infrared", "gruneisen_parameter": null, "slope_cm-1_per_GPa": null, "kinetic_energy_and_motion": "Co 70%, Ti 30%"}, {"frequency_cm-1": 29, "symmetry": "T1u", "allowed_in": "infrared", "gruneisen_parameter": null, "slope_cm-1_per_GPa": null, "kinetic_energy_and_motion": "Co 64%, Ti 36%"}, {"frequency_cm-1": 64, "symmetry": "Eu", "allowed_in": "neither Raman nor infrared", "gruneisen_parameter": null, "slope_cm-1_per_GPa": null, "kinetic_energy_and_motion": "Ti 80%, Co 20%"}, {"frequency_cm-1": 82, "symmetry": "T2u", "allowed_in": "neither Raman nor infrared", "gruneisen_parameter": null, "slope_cm-1_per_GPa": null, "kinetic_energy_and_motion": "Ti 81%, Co 19%"}, {"frequency_cm-1": 120, "symmetry": "T1g", "allowed_in": "neither Raman nor infrared", "gruneisen_parameter": null, "slope_cm-1_per_GPa": null, "kinetic_energy_and_motion": "Ti 95%"}, {"frequency_cm-1": 130, "symmetry": "T2g", "allowed_in": "Raman", "gruneisen_parameter": null, "slope_cm-1_per_GPa": null, "kinetic_energy_and_motion": "Co 90%"}, {"frequency_cm-1": 145, "symmetry": "T1g", "allowed_in": "neither Raman nor infrared", "gruneisen_parameter": null, "slope_cm-1_per_GPa": null, "kinetic_energy_and_motion": "Ti 83%, Co 17%"}, {"frequency_cm-1": 152, "symmetry": "T1u", "allowed_in": "infrared", "gruneisen_parameter": null, "slope_cm-1_per_GPa": null, "kinetic_energy_and_motion": "Co 60%, Ti 40%"}, {"frequency_cm-1": 155, "symmetry": "T1g", "allowed_in": "neither Raman nor infrared", "gruneisen_parameter": null, "slope_cm-1_per_GPa": null, "kinetic_energy_and_motion": "Co 77%, Ti 23%"}, {"frequency_cm-1": 155, "symmetry": "Eg", "allowed_in": "Raman", "gruneisen_parameter": null, "slope_cm-1_per_GPa": null, "kinetic_energy_and_motion": "Ti 79%, Co 21%"}, {"frequency_cm-1": 157, "symmetry": "A1g", "allowed_in": "Raman", "gruneisen_parameter": null, "slope_cm-1_per_GPa": null, "kinetic_energy_and_motion": "Co 99%"}, {"frequency_cm-1": 157, "symmetry": "Eg", "allowed_in": "Raman", "gruneisen_parameter": null, "slope_cm-1_per_GPa": null, "kinetic_energy_and_motion": "Co 79%, Ti 21%"}, {"frequency_cm-1": 159, "symmetry": "T2g", "allowed_in": "Raman", "gruneisen_parameter": null, "slope_cm-1_per_GPa": null, "kinetic_energy_and_motion": "Ti 85%, Co 15%"}, {"frequency_cm-1": 165, "symmetry": "T2u", "allowed_in": "neither Raman nor infrared", "gruneisen_parameter": null, "slope_cm-1_per_GPa": null, "kinetic_energy_and_motion": "Co 72%, Ti 28%"}, {"frequency_cm-1": 198, "symmetry": "T2g", "allowed_in": "Raman", "gruneisen_parameter": null, "slope_cm-1_per_GPa": null, "kinetic_energy_and_motion": "Co 91%"}, {"frequency_cm-1": 201, "symmetry": "Eu", "allowed_in": "neither Raman nor infrared", "gruneisen_parameter": null, "slope_cm-1_per_GPa": null, "kinetic_energy_and_motion": "Co 74%, Ti 26%"}, {"frequency_cm-1": 220, "symmetry": "T1u", "allowed_in": "infrared", "gruneisen_parameter": null, "slope_cm-1_per_GPa": null, "kinetic_energy_and_motion": "Ti 91%"}, {"frequency_cm-1": 231, "symmetry": "A2u", "allowed_in": "neither Raman nor infrared", "gruneisen_parameter": null, "slope_cm-1_per_GPa": null, "kinetic_energy_and_motion": "Ti 80%, Co 20%"}, {"frequency_cm-1": 236, "symmetry": "T1u", "allowed_in": "infrared", "gruneisen_parameter": null, "slope_cm-1_per_GPa": null, "kinetic_energy_and_motion": "Ti 96%"}, {"frequency_cm-1": 242, "symmetry": "T2u", "allowed_in": "neither Raman nor infrared", "gruneisen_parameter": null, "slope_cm-1_per_GPa": null, "kinetic_energy_and_motion": "Ti 93%"}, {"frequency_cm-1": 244, "symmetry": "T1u", "allowed_in": "infrared", "gruneisen_parameter": null, "slope_cm-1_per_GPa": null, "kinetic_energy_and_motion": "Ti 77%, Co 23%"}, {"frequency_cm-1": 256, "symmetry": "A1g", "allowed_in": "Raman", "gruneisen_parameter": null, "slope_cm-1_per_GPa": null, "kinetic_energy_and_motion": "Ti 99%"}, {"frequency_cm-1": 258, "symmetry": "T2g", "allowed_in": "Raman", "gruneisen_parameter": null, "slope_cm-1_per_GPa": null, "kinetic_energy_and_motion": "Ti 96%"}, {"frequency_cm-1": 270, "symmetry": "T2g", "allowed_in": "Raman", "gruneisen_parameter": null, "slope_cm-1_per_GPa": null, "kinetic_energy_and_motion": "Ti 100%"}, {"frequency_cm-1": 273, "symmetry": "A2u", "allowed_in": "neither Raman nor infrared", "gruneisen_parameter": null, "slope_cm-1_per_GPa": null, "kinetic_energy_and_motion": "Ti 90%"}, {"frequency_cm-1": 276, "symmetry": "T2u", "allowed_in": "neither Raman nor infrared", "gruneisen_parameter": null, "slope_cm-1_per_GPa": null, "kinetic_energy_and_motion": "Ti 98%"}, {"frequency_cm-1": 287, "symmetry": "Eu", "allowed_in": "neither Raman nor infrared", "gruneisen_parameter": null, "slope_cm-1_per_GPa": null, "kinetic_energy_and_motion": "Ti 94%"}, {"frequency_cm-1": 303, "symmetry": "T1u", "allowed_in": "infrared", "gruneisen_parameter": null, "slope_cm-1_per_GPa": null, "kinetic_energy_and_motion": "Ti 98%"}], "bulk_modulus_GPa": 146}, "structure": {"origin_choice": 2, "cell": {"a": 11.191}, "sites": [["Ti", "16c", 0, 0, 0], ["Ti", "48f", 0.438, 0.125, 0.125], ["Co", "32e", 0.215, 0.215, 0.215]], "relaxed_in": "r²SCAN", "starting_structure": "a calculated one from the Materials Project"}, "ground_state": {"method": "r²SCAN", "program": "dft", "energy_above_hull_meV_per_atom": 65, "magnetic_order": "antiferromagnetic"}, "notes_on_the_results": {"notes": ["The line at 29 cm⁻¹ would turn imaginary within the range of volume, so its slope holds only close to the relaxed crystal.", "If it's really a metal, free electrons largely hide the infrared lines.", "An imaginary frequency means that in r²SCAN the crystal would distort along that vibration. Moving the atoms along the vibration at 58i cm⁻¹ would lower the space group to F-43m.", "No shift counts as a value, since the structure is unstable as calculated.", "Its harmonic spectrum, by frozen waves, has a mode of 57i cm⁻¹ at Γ, so the crystal may distort at 0 K, and all of this is for the undistorted structure. r²SCAN can invent an imaginary mode in a magnetic metal: in our test it gave a stable ferromagnet (hcp Co) a large one, in two programs.", "The remaining notes are on the crystal's structure and ground state.", "Another structure of this formula, one built by analogy with a form of Ti₂Rh, in space group I4/mmm, lies 51 meV per atom below the crystal.", "DFT often gives a metal weak moments that the real one lacks, so this one's may not be real."]}, "run_times": {"this_property": ["r²SCAN relaxation in a fixed cell, 3 runs (24 atoms, 7×7×7 k-mesh, spin-polarised): from 49 s (1 step) to 1.7 min (4 steps) on 16 vCPUs (AMD EPYC), summing to 4.0 min.", "r²SCAN finite-difference Γ-point phonons with their ground state, 3 runs (24 atoms, 7×7×7 k-mesh, spin-polarised): 62 to 81 min each on 16 vCPUs (AMD EPYC), summing to 3.4 h.", "Together these used 56 vCPU-hours."]}}